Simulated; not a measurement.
{"formula": "WMnIr6", "space_group": "P4/mmm", "property": "optical response and colour of a metal", "method": {"name": "r²SCAN", "program": "dft", "known_error": "In our tests on 21 metals, its reflectance near 633 nm missed the measured one by 4 percentage points in the median, but by 19 to 28 in copper, TiN and AuAl₂, and in an earlier test by 38 in VN."}, "notes": ["The spectrum is that of independent particles, without local fields or spin–orbit coupling. The free electrons' damping isn't calculated, but taken as 0.1 eV. The transitions between bands are smeared by 0.1 eV, and their lifetimes, which would smooth peaks and dips, are left out.", "A reflectance is a flat surface's at normal incidence, and the colour is that of its mirror reflection in daylight. They and ε are means over polarisations. The film is free-standing and has that mean ε, and the sunlight is AM1.5G. The sphere is far smaller than the wavelength, and a value for a range is a mean over photon energy.", "These are the figures of the magnetic order that is given, and can change much with that order. The plasma energy and colour can be far off if the moments are false.", "The lowest plasmon is taken as the first energy at which ε₁ rises through zero with an ε₂ under 2, or under 5 if that zero is sharp.", "The remaining notes are on the crystal's structure and ground state.", "r²SCAN can give a metal moments that are too large, or that the real one lacks, and can choose the wrong order."], "values": {"unscreened_plasma_energy_of_free_electrons_eV": 5.42, "least_unscreened_plasma_energy_over_polarisations_eV": 4.87, "polarisation_of_plasmon_and_onset": "across c", "lowest_plasmon_eV": null, "interband_onset_eV": null, "reflectance_percent": {"450 nm": 66, "550 nm": 65, "633 nm": 63, "650 nm": 63}, "permittivity_at_633_nm": {"ε1": 11, "ε2": 45}, "interband_ε2": {"0.5 eV": 85, "0.75 eV": 57, "1 eV": 41, "1.25 eV": 43, "1.5 eV": 37, "2 eV": 46, "3 eV": 31, "5 eV": 9.7}, "colour_CIELAB": {"L*": 84, "a*": -1, "b*": -1, "C*": 1}, "sunlight_absorbed_by_an_opaque_piece_percent": 34, "daylight_through_a_10_nm_film_percent": 8, "width_of_hyperbolic_range_eV": 0.0, "absorption_of_a_small_sphere_in_water_um2_per_um3": {"400 to 700 nm": 6.7, "700 to 1350 nm": 3.3}, "mean_interband_ε2_from_800_to_2500_nm": 49}, "structure": {"cell": {"a": 5.443, "c": 3.85}, "sites": [["W", "1a", 0, 0, 0], ["Mn", "1c", 0.5, 0.5, 0], ["Ir", "2f", 0, 0.5, 0], ["Ir", "4k", 0.2478, 0.2478, 0.5]], "relaxed_in": "r²SCAN", "starting_structure": "a calculated one from the Alexandria database"}, "ground_state": {"method": "r²SCAN", "program": "dft", "energy_above_hull_meV_per_atom": 0, "magnetic_order": "ferromagnetic"}, "notes_on_the_results": {"notes": ["The free electrons' plasma energy is 5.42 eV (5.7 across c and 4.9 along c). The plasmon is given for light polarised across c, where the crystal conducts best. That polarisation's ε₁ first rises through zero at 1.31 eV, but with an ε₂ of 42 that is too damped to count as a plasmon. That polarisation has no plasmon up to 24 eV.", "Up to 8 eV, the mean ε₂ of the transitions between bands has a local peak of 45 at 2.1 eV. For light polarised across c, the ε₂ of the transitions between bands is already over 1 at 0.3 eV, the lowest energy that is looked at, so no onset is given.", "The absorption of a small sphere of it in water has no strong, clear peak between 0.5 and 5 eV, but rises to 44 μm² per μm³ by 5 eV. The sphere's plasmon needs ε₁ near −3.5 and a small ε₂.", "From 0.98 eV to 1.31 eV, ε₁ is negative for one polarisation and positive for another, and that is the widest of several such stretches. But to count as hyperbolic it has to be larger in size than ε₂ in both, and no such range is 0.05 eV wide. Within that stretch it comes nearest at 1.03 eV, where ε is −6.0 + 46i across c and 6.1 + 39i along c."]}, "run_times": {"this_property": ["r²SCAN single point with independent-particle optics (8 atoms, 896 k-points, 76 empty bands, k·p interpolation between the k-points, spin-polarised): 46 min on 4 vCPUs (AMD EPYC)."]}}